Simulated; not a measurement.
{"material": "amorphous BaO on monolayer WS₂", "family": "amorphous insulators on monolayer channels", "design": {"channel": "WS2", "host": "Ba", "guest": null, "share": 0.4, "nitrogen": 0}, "what": "one periodic stack of partly crystallised BaO and monolayer WS₂, with two interfaces", "formula": "Ba49W12H8O53S24", "method": "A stack is periodic, with one perfect trigonal prismatic sheet of 12 formula units between the two faces of a film of the insulator. The film was melted and quenched alone by the learned potential PET-MAD, with every mass set to 25 u, and four hydrogens on each face, which extra anions balance (two H₂O in an oxide). Restraints kept it within 21 Å, the anions apart, and each hydrogen on an anion near its face. That potential, with D3's dispersion, laid the sheet on the film and set the stack's height. Then r²SCAN+rVV10 relaxed its atoms for up to about eight steps at Γ, and r²SCAN at one other k-point lined up the sheet and the film's middle by the potentials at their atoms. The insulator's edges are medians over 6 cells of the glass alone, which PET-MAD quenched and r²SCAN relaxed. They are from PBE0 with 1/ε∞ of exact exchange, in one snapshot of PET-MAD's zero-point and 300 K vibrations. The sheet is cut from the 2H crystal, as r²SCAN+rVV10 relaxes that. Its edges are the free sheet's in HSE06, each moved as spin–orbit coupling moves r²SCAN's. The code is our DFT code, but for the crystal, the spin–orbit shifts and the glass's ε∞, which are VASP's.", "check_against_measurements": {"summary": "This method failed its check, against 20 barriers for holes by photoemission on MoS₂ and WS₂ of one or more layers. A change of insulator was 1.31 eV off (root mean square), where 0.5 was allowed and predicting no change gives 1.28. The values were 1.0 eV off, and the worst, one each of TiO₂ and ZnO, 2.5 eV. Three changes of channel on silica were 0.95 eV off, against 0.57. Six conduction edges by internal photoemission were from 0.4 eV too low to 1.4 eV too high. These figures are from before hydrogen was tethered to the anions in the melt. The channel's gap, which the barrier for electrons subtracts, is unchecked, as are the density, the permittivity and the bonds.", "properties": {}}, "caveats": ["The barriers rest on the dipoles of the film's faces, which the potential and the assumed amount of hydrogen set, and the standard errors leave that out. The potential feels no long-range field, and nothing keeps a film unpolarised. So a stack's barriers are for the film's middle, between faces whose own can differ by 2 eV. An insulator that is grown on a sheet may meet it quite differently, and its screening of the sheet's gap isn't included.", "A stack has a gap if r²SCAN gives it over 0.3 eV at its one k-point. The others are averaged in, and the mean is unsound if they are the majority.", "By our own rule, a cell is partly crystallised if its cations' strongest Bragg peak is over half a perfect crystal's. Glassy ones have 0.15 to 0.4 of it, and some lie between.", "The hybrid's gaps of these glasses can miss those of real films by about 2 eV either way. Silica's is 9.9 eV against a measured 8.9 (Afanas'ev and Stesmans, 2000).", "The quick quench leaves defects in some films, such as molecules of water, or silicon with under four anions."], "this_stack": {"electron_barrier_ev": null, "hole_barrier_ev": null, "r2scan_gap_at_one_k_point_ev": 0.099}, "mean_of_all_stacks": {"electron_barrier_ev": null, "hole_barrier_ev": null, "percent_with_a_gap": 14.286}, "partly_crystallised": true, "strongest_bragg_peak_of_the_cations": 0.515, "closest_pair_across_without_hydrogen": {"atoms": "S–O", "angstrom": 3.06}, "hydrogens_on_no_anion": 0, "quench_ps": 15.3, "structure_from_learned_potential": {"lattice_angstrom": [[10.97, 0.0, 0.0], [-5.485, 9.5, 0.0], [0.0, 0.0, 28.415]], "sites_fractional": [["W", 0.1727, 0.6705, 0.0507], ["S", 0.839, 0.3372, 0.9954], ["S", 0.84, 0.3377, 0.1055], ["W", 0.3413, 0.0045, 0.0514], ["S", 0.0061, 0.6699, 0.9956], ["S", 0.0063, 0.6703, 0.1059], ["W", 0.173, 0.1715, 0.0502], ["S", 0.841, 0.8378, 0.9952], ["S", 0.8376, 0.8368, 0.1042], ["W", 0.339, 0.5036, 0.0496], ["S", 0.0066, 0.1713, 0.995], ["S", 0.0055, 0.1719, 0.1041], ["W", 0.5067, 0.8382, 0.0504], ["S", 0.173, 0.5055, 0.9949], ["S", 0.1736, 0.5039, 0.1051], ["W", 0.5058, 0.3361, 0.0502], ["S", 0.1736, 0.0026, 0.997], ["S", 0.1721, 0.0041, 0.1055], ["W", 0.6724, 0.6698, 0.0493], ["S", 0.3394, 0.3364, 0.9947], ["S", 0.3395, 0.3382, 0.1048], ["W", 0.8391, 0.0046, 0.0497], ["S", 0.5061, 0.6718, 0.9948], ["S", 0.5062, 0.6706, 0.1038], ["W", 0.6725, 0.1713, 0.0506], ["S", 0.34, 0.8382, 0.9963], ["S", 0.3399, 0.8364, 0.106], ["W", 0.8397, 0.5039, 0.0505], ["S", 0.5054, 0.169, 0.9957], ["S", 0.5066, 0.1715, 0.1063], ["W", 0.0056, 0.8354, 0.0506], ["S", 0.6727, 0.5024, 0.9949], ["S", 0.6722, 0.5043, 0.105], ["W", 0.0064, 0.3388, 0.05], ["S", 0.6729, 0.0049, 0.9957], ["S", 0.6732, 0.0049, 0.1048], ["O", 0.9496, 0.6782, 0.5276], ["Ba", 0.4055, 0.4412, 0.6521], ["Ba", 0.6403, 0.6798, 0.2118], ["O", 0.5047, 0.8347, 0.5264], ["Ba", 0.9918, 0.0471, 0.7769], ["Ba", 0.7558, 0.6814, 0.7398], ["Ba", 0.7094, 0.3097, 0.6927], ["O", 0.8923, 0.742, 0.2371], ["Ba", 0.6005, 0.4407, 0.8506], ["Ba", 0.7719, 0.6224, 0.4504], ["O", 0.0681, 0.585, 0.2788], ["O", 0.5269, 0.0943, 0.7632], ["O", 0.1894, 0.5218, 0.5477], ["O", 0.276, 0.6943, 0.427], ["Ba", 0.3615, 0.9625, 0.3971], ["Ba", 0.6916, 0.0017, 0.2985], ["O", 0.4357, 0.2208, 0.368], ["O", 0.9249, 0.0623, 0.3373], ["O", 0.4431, 0.5508, 0.876], ["Ba", 0.4446, 0.7681, 0.6204], ["O", 0.595, 0.9682, 0.8867], ["Ba", 0.6313, 0.1172, 0.5501], ["Ba", 0.3681, 0.1975, 0.7496], ["Ba", 0.0624, 0.9416, 0.4829], ["O", 0.4643, 0.1717, 0.8735], ["O", 0.6047, 0.645, 0.5888], ["O", 0.3352, 0.0268, 0.5092], ["O", 0.8528, 0.1627, 0.515], ["O", 0.9556, 0.394, 0.8314], ["Ba", 0.0573, 0.5094, 0.6241], ["Ba", 0.1247, 0.3475, 0.8724], ["O", 0.9636, 0.3842, 0.4085], ["Ba", 0.0161, 0.6477, 0.8315], ["O", 0.8533, 0.1773, 0.732], ["Ba", 0.7448, 0.1605, 0.8212], ["O", 0.8046, 0.3565, 0.6055], ["Ba", 0.9325, 0.4264, 0.497], ["Ba", 0.1643, 0.8232, 0.2338], ["O", 0.2144, 0.8057, 0.6259], ["Ba", 0.0724, 0.4207, 0.7439], ["Ba", 0.7077, 0.2969, 0.3799], ["Ba", 0.1816, 0.0448, 0.8828], ["Ba", 0.8433, 0.4706, 0.2322], ["O", 0.2412, 0.6873, 0.7775], ["Ba", 0.8869, 0.1057, 0.4262], ["Ba", 0.1091, 0.2528, 0.5467], ["O", 0.3668, 0.6138, 0.2089], ["O", 0.9742, 0.081, 0.8657], ["O", 0.5535, 0.3965, 0.2225], ["Ba", 0.4207, 0.5958, 0.7832], ["O", 0.7888, 0.8556, 0.4672], ["O", 0.6759, 0.3641, 0.4881], ["Ba", 0.9604, 0.765, 0.6167], ["O", 0.6644, 0.9953, 0.6254], ["Ba", 0.3495, 0.6927, 0.2934], ["O", 0.011, 0.2376, 0.2247], ["O", 0.0728, 0.8763, 0.4003], ["Ba", 0.9854, 0.013, 0.2021], ["O", 0.2677, 0.418, 0.3174], ["O", 0.2799, 0.8902, 0.3161], ["O", 0.73, 0.2713, 0.2905], ["O", 0.4671, 0.2492, 0.6616], ["O", 0.7172, 0.9376, 0.2071], ["O", 0.9347, 0.5779, 0.7056], ["O", 0.6194, 0.0225, 0.3839], ["Ba", 0.3866, 0.9096, 0.8289], ["Ba", 0.4138, 0.2569, 0.4668], ["Ba", 0.8647, 0.797, 0.323], ["O", 0.4514, 0.9218, 0.2321], ["Ba", 0.2669, 0.3508, 0.2242], ["Ba", 0.2227, 0.4408, 0.4097], ["O", 0.1792, 0.8115, 0.8964], ["Ba", 0.3016, 0.0801, 0.5979], ["Ba", 0.465, 0.1421, 0.2701], ["O", 0.6103, 0.7268, 0.3003], ["O", 0.4918, 0.6713, 0.6988], ["Ba", 0.6069, 0.9445, 0.7199], ["Ba", 0.6602, 0.4501, 0.5707], ["O", 0.2054, 0.32, 0.7911], ["Ba", 0.4282, 0.5619, 0.5204], ["Ba", 0.1579, 0.8151, 0.7186], ["O", 0.1414, 0.3492, 0.6558], ["Ba", 0.1757, 0.0988, 0.3396], ["Ba", 0.5534, 0.8071, 0.4339], ["Ba", 0.7613, 0.8898, 0.5528], ["O", 0.6943, 0.8784, 0.7913], ["O", 0.1779, 0.9601, 0.8007], ["O", 0.5014, 0.5408, 0.4315], ["Ba", 0.0589, 0.6503, 0.3671], ["O", 0.556, 0.4405, 0.7657], ["O", 0.7877, 0.5675, 0.3655], ["Ba", 0.5224, 0.4807, 0.3436], ["O", 0.2072, 0.0871, 0.2496], ["O", 0.8037, 0.6729, 0.8287], ["O", 0.9756, 0.9094, 0.6964], ["O", 0.1521, 0.2187, 0.4595], ["Ba", 0.9977, 0.3196, 0.3022], ["Ba", 0.7443, 0.8416, 0.8747], ["Ba", 0.24, 0.763, 0.5131], ["Ba", 0.9343, 0.1007, 0.6554], ["O", 0.382, 0.3269, 0.5559], ["O", 0.0357, 0.0059, 0.5824], ["H", 0.3624, 0.6764, 0.1863], ["H", 0.515, 0.9153, 0.2101], ["H", 0.543, 0.3646, 0.1903], ["H", 0.7385, 0.0258, 0.193], ["H", 0.5881, 0.9843, 0.9195], ["H", 0.1968, 0.7836, 0.9264], ["H", 0.4471, 0.5726, 0.9089], ["H", 0.4935, 0.1485, 0.9025]]}, "structure_after_r2scan": {"lattice_angstrom": [[10.97, 0.0, 0.0], [-5.485, 9.5, 0.0], [0.0, 0.0, 28.415]], "sites_fractional": [["W", 0.2242, 0.6667, 0.0488], ["S", 0.8905, 0.334, 0.9926], ["S", 0.8914, 0.3328, 0.1038], ["W", 0.3914, 0.9998, 0.0491], ["S", 0.057, 0.6657, 0.9936], ["S", 0.0575, 0.6665, 0.1043], ["W", 0.225, 0.1671, 0.0481], ["S", 0.892, 0.8334, 0.9925], ["S", 0.8897, 0.8327, 0.1029], ["W", 0.3896, 0.4992, 0.0478], ["S", 0.0587, 0.1675, 0.9924], ["S", 0.0587, 0.1691, 0.1024], ["W", 0.5587, 0.8351, 0.0483], ["S", 0.224, 0.5015, 0.9927], ["S", 0.2234, 0.4988, 0.1034], ["W", 0.5574, 0.3336, 0.0484], ["S", 0.2249, 0.9993, 0.994], ["S", 0.2236, 0.0, 0.104], ["W", 0.7243, 0.6666, 0.0477], ["S", 0.3911, 0.333, 0.9925], ["S", 0.3906, 0.3338, 0.1034], ["W", 0.8914, 0.0007, 0.0476], ["S", 0.5576, 0.6677, 0.9928], ["S", 0.5568, 0.6662, 0.1024], ["W", 0.7252, 0.167, 0.0481], ["S", 0.3909, 0.8335, 0.9937], ["S", 0.3919, 0.8333, 0.1042], ["W", 0.891, 0.4997, 0.0487], ["S", 0.5568, 0.1664, 0.9935], ["S", 0.5589, 0.1676, 0.1038], ["W", 0.0573, 0.8325, 0.0485], ["S", 0.7246, 0.4995, 0.993], ["S", 0.7239, 0.5004, 0.1037], ["W", 0.0574, 0.3344, 0.0478], ["S", 0.7256, 0.0005, 0.9926], ["S", 0.726, 0.0014, 0.103], ["O", 0.9302, 0.6853, 0.5251], ["Ba", 0.3777, 0.4378, 0.6492], ["Ba", 0.6299, 0.7061, 0.2186], ["O", 0.4816, 0.8372, 0.5275], ["Ba", 0.9677, 0.0228, 0.7809], ["Ba", 0.7416, 0.6328, 0.7389], ["Ba", 0.6775, 0.2449, 0.6765], ["O", 0.881, 0.7621, 0.2447], ["Ba", 0.6055, 0.4511, 0.8633], ["Ba", 0.7444, 0.619, 0.4518], ["O", 0.0542, 0.5899, 0.2809], ["O", 0.4926, 0.0511, 0.7508], ["O", 0.1686, 0.5255, 0.5484], ["O", 0.2598, 0.7012, 0.4239], ["Ba", 0.339, 0.9687, 0.3979], ["Ba", 0.6621, 0.0067, 0.3026], ["O", 0.4171, 0.2248, 0.365], ["O", 0.9062, 0.0764, 0.3339], ["O", 0.412, 0.5254, 0.8809], ["Ba", 0.4292, 0.7802, 0.6181], ["O", 0.5807, 0.9918, 0.8944], ["Ba", 0.6022, 0.1184, 0.5431], ["Ba", 0.3672, 0.1915, 0.7533], ["Ba", 0.0409, 0.9458, 0.4817], ["O", 0.4707, 0.1726, 0.8616], ["O", 0.5776, 0.6494, 0.5868], ["O", 0.317, 0.0298, 0.5095], ["O", 0.8267, 0.1569, 0.5121], ["O", 0.9283, 0.3887, 0.8342], ["Ba", 0.0361, 0.5091, 0.626], ["Ba", 0.0957, 0.3299, 0.8721], ["O", 0.9451, 0.3954, 0.4105], ["Ba", 0.0113, 0.6516, 0.8366], ["O", 0.8339, 0.1488, 0.7368], ["Ba", 0.7102, 0.1611, 0.8163], ["O", 0.79, 0.3597, 0.5952], ["Ba", 0.9078, 0.4304, 0.5019], ["Ba", 0.1515, 0.8317, 0.2375], ["O", 0.1939, 0.804, 0.624], ["Ba", 0.0399, 0.4071, 0.7458], ["Ba", 0.6893, 0.302, 0.384], ["Ba", 0.1891, 0.0488, 0.8783], ["Ba", 0.82, 0.4922, 0.242], ["O", 0.2147, 0.665, 0.7795], ["Ba", 0.8695, 0.115, 0.426], ["Ba", 0.0822, 0.2543, 0.5473], ["O", 0.3595, 0.6361, 0.2068], ["O", 0.963, 0.0635, 0.872], ["O", 0.5406, 0.4212, 0.2272], ["Ba", 0.3976, 0.5637, 0.7866], ["O", 0.7707, 0.8581, 0.4649], ["O", 0.6478, 0.3622, 0.4883], ["Ba", 0.9398, 0.7627, 0.6147], ["O", 0.6426, 0.013, 0.6288], ["Ba", 0.3276, 0.6938, 0.297], ["O", 0.0015, 0.2482, 0.2138], ["O", 0.0562, 0.888, 0.3979], ["Ba", 0.9762, 0.0188, 0.2037], ["O", 0.2457, 0.4186, 0.3138], ["O", 0.2685, 0.9023, 0.3152], ["O", 0.7141, 0.2778, 0.2926], ["O", 0.4581, 0.2589, 0.6604], ["O", 0.711, 0.9672, 0.2101], ["O", 0.9221, 0.561, 0.7047], ["O", 0.6003, 0.0289, 0.3867], ["Ba", 0.383, 0.8868, 0.8246], ["Ba", 0.3864, 0.2594, 0.4659], ["Ba", 0.8447, 0.8111, 0.3315], ["O", 0.4326, 0.9243, 0.2286], ["Ba", 0.2607, 0.3712, 0.2217], ["Ba", 0.198, 0.4447, 0.4082], ["O", 0.1943, 0.8184, 0.8995], ["Ba", 0.2814, 0.0809, 0.5974], ["Ba", 0.4492, 0.1497, 0.2719], ["O", 0.5869, 0.7356, 0.3035], ["O", 0.4934, 0.6459, 0.7034], ["Ba", 0.6008, 0.9077, 0.7217], ["Ba", 0.6301, 0.4499, 0.5716], ["O", 0.1737, 0.2935, 0.7938], ["Ba", 0.4015, 0.562, 0.5197], ["Ba", 0.1456, 0.8079, 0.7194], ["O", 0.111, 0.3407, 0.657], ["Ba", 0.1591, 0.1131, 0.3374], ["Ba", 0.5322, 0.8089, 0.4339], ["Ba", 0.7417, 0.8963, 0.5507], ["O", 0.6262, 0.8685, 0.806], ["O", 0.1658, 0.9461, 0.8007], ["O", 0.4759, 0.5394, 0.4309], ["Ba", 0.036, 0.6514, 0.3688], ["O", 0.5403, 0.4246, 0.7827], ["O", 0.7657, 0.5683, 0.3649], ["Ba", 0.5026, 0.4838, 0.3433], ["O", 0.202, 0.11, 0.2464], ["O", 0.7991, 0.6844, 0.8307], ["O", 0.9461, 0.8896, 0.6999], ["O", 0.1315, 0.2266, 0.4597], ["Ba", 0.9775, 0.3197, 0.2949], ["Ba", 0.721, 0.8438, 0.879], ["Ba", 0.216, 0.764, 0.5125], ["Ba", 0.9202, 0.0878, 0.6577], ["O", 0.3556, 0.3268, 0.5563], ["O", 0.016, 0.0055, 0.5829], ["H", 0.3761, 0.7298, 0.2], ["H", 0.5157, 0.9403, 0.2113], ["H", 0.5297, 0.382, 0.196], ["H", 0.759, 0.0671, 0.2028], ["H", 0.5915, 0.0326, 0.9252], ["H", 0.2589, 0.8187, 0.9226], ["H", 0.4088, 0.5661, 0.9106], ["H", 0.4983, 0.1242, 0.8841]]}, "definitions": "The barrier for holes is the channel's valence edge less the insulator's, and that for electrons is the insulator's conduction edge less the channel's. By our own rule, the glass's valence edge passes over one filled level for every 20 anions, which in oxides usually puts it 0.2 to 0.7 eV under the highest, and with nitrogen can put it further. Its conduction edge passes over up to as many empty levels that are spread over fewer than ten atoms.", "notes_on_the_results": {"why_null": "Most of this design's stacks have no gap, so charge can cross their interfaces and pin the line-up. The mean barriers are left null, as are those of each stack with no gap."}, "run_times": ["r²SCAN and HSE06 on the channel in our DFT code, 2 runs (3 to 12 atoms): 22 to 28 s each on 16 vCPUs (AMD EPYC, Intel Xeon).", "melt, quench and vibrations of the glass with PET-MAD, 6 runs (88 atoms): 935 to 1,506 s each on 4 vCPUs (AMD EPYC).", "r²SCAN relaxation of the glass in our DFT code, 6 runs (88 atoms): 201 to 2,735 s each on 16 vCPUs (AMD EPYC, Intel Xeon).", "levels of the glass in our DFT code, once with HSE06 and twice with dielectric-dependent PBE0, 6 runs (88 atoms): 299 to 526 s each on 16 vCPUs (AMD EPYC, Intel Xeon).", "melt and quench of the film with PET-MAD, 16 runs (110 atoms): 584 to 1,701 s each on 4 vCPUs (AMD EPYC, Intel Xeon).", "relaxation of the sheet on the film with PET-MAD and D3, 16 runs (146 atoms): 166 to 616 s each on 4 vCPUs (AMD EPYC).", "r²SCAN+rVV10 relaxation of the stack in our DFT code, 14 runs (146 atoms): 94 to 377 s each on 16 vCPUs (AMD EPYC, Intel Xeon).", "r²SCAN+rVV10 relaxation of the stack in our DFT code, with no result as it stopped with an error, 4 runs: 171 to 316 s each on 16 vCPUs (Intel Xeon)."]}